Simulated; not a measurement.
{"series": "Al(CH3CH(CH2)CH3)2(Me-amd)* → Al(CH3CH(CH2)CH3)2* + Me-amd* (CH3CH(CH2)CH3 is isobutyl, C4H9) (Me-amd is N,N'-dimethylacetamidinate, C4H9N2), on the clean faces of conductors", "what_changes": "the face", "about": "These values are gathered from the members' own records, and the series may have further members that aren't given here. A pair of members is compared in the methods that have both. The methods disagree on it if two put it in opposite orders, each by more than any stated margin, and it's otherwise too close to tell if one is within that margin. Signs are counted likewise. A percentage is null where the mean size is within the margin. Agreement between methods doesn't show that they're right.", "quantities": [{"quantity": "the reaction's energy, in eV", "methods_and_checks": ["Plane-wave PAW DFT. rev-vdW-DF2 made the structures and vibrations, from starts that learned potentials proposed, and r²SCAN+rVV10, optB88-vdW and RPBE are single points on those structures. optB88-vdW is close kin to rev-vdW-DF2, so their agreement shows little, and RPBE has no dispersion, so it binds large fragments too weakly. A star marks what is adsorbed. Each fragment is alone in its cell on a clean face, where a film that grows is crowded and rough. Energies are electronic, with no zero-point energy unless they say so. Against 9 binding energies of H, O and small molecules on Ru, Rh and Ir, derived from measurements, the mean absolute error was 0.33 eV (29% of the mean size) in rev-vdW-DF2, 0.49 (43%) in r²SCAN+rVV10, 0.33 (29%) in optB88-vdW and 0.29 (25%) in RPBE. In rev-vdW-DF2, all of them were too strong. RPBE's error is mostly that of NH₃ and two alkanes, which it binds too weakly or not at all. In rev-vdW-DF2, 7 differences between them of over 0.2 eV (0.61 on average) were 25% off, and 100% had the right sign. So rev-vdW-DF2 missed our pass mark (0.2 eV and 25%, with differences under 50% off and 85% right in sign). Trends between faces are barely tested. No measured case had a halogen, a precursor or a large ligand, or was on Mo or a compound. In all 26 whole reactions that were checked against tabulated enthalpies (of metal halides, carbonyls and RuO₄), all four methods put the way from the gaseous precursor to the film too far uphill, by a mean 1.6 to 1.9 eV a molecule (47% to 57% of the mean size). Their spread doesn't show this error, and how it's shared among the steps is unknown."], "members": [{"member": "Al₃Sc(111)", "rev-vdW-DF2": -0.26, "r²SCAN+rVV10": -0.3, "optB88-vdW": -0.23, "RPBE": -0.3}, {"member": "CoAl(110)", "note": "Al(CH3CH(CH2)CH3)2(Me-amd)* had the program's warning on its electronic state: unconfirmed nonmagnetic state.", "rev-vdW-DF2": -0.34, "r²SCAN+rVV10": -0.45, "optB88-vdW": -0.27, "RPBE": -0.6}, {"member": "IrAl(110)", "rev-vdW-DF2": -0.19, "r²SCAN+rVV10": -0.29, "optB88-vdW": -0.06, "RPBE": -0.2}, {"member": "NiAl(100)", "rev-vdW-DF2": -0.22, "r²SCAN+rVV10": -0.09, "optB88-vdW": -0.2, "RPBE": -0.53}, {"member": "NiAl(110)", "rev-vdW-DF2": -0.05, "r²SCAN+rVV10": -0.05, "optB88-vdW": -0.02, "RPBE": -0.34}, {"member": "Ni₂Al₃(10-11)", "rev-vdW-DF2": -0.33, "r²SCAN+rVV10": -0.42, "optB88-vdW": -0.19, "RPBE": -0.73}, {"member": "RhAl(110)", "rev-vdW-DF2": -0.13, "r²SCAN+rVV10": -0.12, "optB88-vdW": -0.11, "RPBE": -0.52}, {"member": "RuAl(100)", "rev-vdW-DF2": -0.11, "r²SCAN+rVV10": -0.05, "optB88-vdW": -0.09, "RPBE": -0.55}, {"member": "RuAl(110)", "rev-vdW-DF2": -0.05, "r²SCAN+rVV10": 0.1, "optB88-vdW": 0.01, "RPBE": -0.63}, {"member": "η₂-CuAl(001)", "rev-vdW-DF2": -0.28, "r²SCAN+rVV10": -0.35, "optB88-vdW": -0.15, "RPBE": -0.59}, {"member": "θ-CuAl₂(001)", "rev-vdW-DF2": 0.16, "r²SCAN+rVV10": 0.37, "optB88-vdW": 0.18, "RPBE": -0.42}, {"member": "θ-CuAl₂(101)", "rev-vdW-DF2": 0.04, "r²SCAN+rVV10": 0.08, "optB88-vdW": 0.08, "RPBE": -0.22}], "agreement": {"margin": 0.05, "all methods but RPBE": {"on_each_member's_sign": {"agree": 8, "disagree": 0, "too_close_to_tell": 4}, "on_each_pair's_order": {"agree": 45, "disagree": 1, "too_close_to_tell": 20}}, "all methods": {"on_each_member's_sign": {"agree": 7, "disagree": 3, "too_close_to_tell": 2}, "on_each_pair's_order": {"agree": 27, "disagree": 19, "too_close_to_tell": 20}}, "r²SCAN+rVV10 against rev-vdW-DF2": {"on_each_member's_sign": {"agree": 8, "disagree": 0, "too_close_to_tell": 4}, "on_each_pair's_order": {"agree": 53, "disagree": 0, "too_close_to_tell": 13}, "mean_difference": 0.0158, "mean_absolute_difference_as_percent_of_the_mean_size": 46.8, "mean_absolute_difference_in_changes_between_members_as_percent_of_their_mean_size": 69.1}, "optB88-vdW against rev-vdW-DF2": {"on_each_member's_sign": {"agree": 9, "disagree": 0, "too_close_to_tell": 3}, "on_each_pair's_order": {"agree": 51, "disagree": 0, "too_close_to_tell": 15}, "mean_difference": 0.0592, "mean_absolute_difference_as_percent_of_the_mean_size": 32.9, "mean_absolute_difference_in_changes_between_members_as_percent_of_their_mean_size": 28.9}, "RPBE against rev-vdW-DF2": {"on_each_member's_sign": {"agree": 8, "disagree": 1, "too_close_to_tell": 3}, "on_each_pair's_order": {"agree": 36, "disagree": 14, "too_close_to_tell": 16}, "mean_difference": -0.323, "mean_absolute_difference_as_percent_of_the_mean_size": 179.2, "mean_absolute_difference_in_changes_between_members_as_percent_of_their_mean_size": 112.7}}}, {"quantity": "the barrier, as the rise from the reactants to the highest of them, the top and the products, in eV", "methods_and_checks": ["Plane-wave PAW DFT. rev-vdW-DF2 made the structures and vibrations, from starts that learned potentials proposed, and r²SCAN+rVV10, optB88-vdW and RPBE are single points on those structures. optB88-vdW is close kin to rev-vdW-DF2, so their agreement shows little, and RPBE has no dispersion, so it binds large fragments too weakly. A star marks what is adsorbed. Each fragment is alone in its cell on a clean face, where a film that grows is crowded and rough. Energies are electronic, with no zero-point energy unless they say so. Against 15 barriers of small molecules on Ru, Rh, Ir and NiAl, derived from measurements (three are those of functionals that match molecular beams, one of them RPBE), the mean absolute error was 0.41 eV (46% of the mean size) in rev-vdW-DF2, 0.50 (55%) in r²SCAN+rVV10, 0.35 (39%) in optB88-vdW and 0.16 (18%) in RPBE. On average rev-vdW-DF2 put the 7 from the gas 0.56 eV (77%) too low, the 5 splittings on the surface 0.29 eV (31%) too low and the 3 recombinations 0.28 eV (22%) too high. In rev-vdW-DF2, 29 differences between them of over 0.2 eV (0.87 on average) were 58% off, and 86% had the right sign. So rev-vdW-DF2 missed our pass mark (0.2 eV and 25%, with differences under 50% off and 85% right in sign). RPBE met it. Trends between faces are barely tested. No measured case had a halogen, a precursor or a large ligand, or was on Mo or a silicide. In all 26 whole reactions that were checked against tabulated enthalpies (of metal halides, carbonyls and RuO₄), all four methods put the way from the gaseous precursor to the film too far uphill, by a mean 1.6 to 1.9 eV a molecule (47% to 57% of the mean size). Their spread doesn't show this error, and how it's shared among the steps is unknown."]}]}